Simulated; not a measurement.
{"formula": "NiPt5Sb", "space_group": "P4/mmm", "property": "magnetocrystalline anisotropy and orbital moments", "method": {"name": "r²SCAN with spin–orbit coupling, in the projected form, by second variation, summed by tetrahedra", "program": "dft", "known_error": "On 20 ferromagnetic metals in our tests, given their measured structures and orders, it had the measured easy direction for 16 and the anisotropy constant within a factor of two for 10, but another order can reverse its sign. r²SCAN has no unique form for spins that can tilt. On 60 random magnets with small cells, in the DFT code but with smearing, older PAW data and coarser k-meshes, the spin–orbit part in its multicollinear form, which we trust less, differed from the projected form's by a median of 21%, and had the other sign for 6. In the projected form, second variation came within 10% of self-consistent runs for 56 of the 58 of those that had both."}, "notes": ["In the calculated order, spins are opposed in half of the Ni–Ni pairs at 3.88 Å and in all at 5.48 Å. The real crystal's pattern can be another.", "With so heavy an element, second variation can be a third off a self-consistent result.", "The anisotropy is for 0 K, and includes the dipolar energy. We haven't tested the orbital moments against measurements.", "An element's sites are numbered as they come in the structure.", "The remaining notes are on the crystal's structure and ground state.", "r²SCAN can give a metal moments that are too large, or that the real one lacks, and can choose the wrong order."], "values": {"anisotropy_constant_MJ_per_m3": 0.37, "anisotropy_energy_meV_per_magnetic_atom": 0.26, "easy_axis": "a", "hard_axis": "c", "direction_is_clear_of_the_k_point_error": true, "orbital_moments_μB": {"spins along a": {"Ni": 0.057, "Pt2": 0.013}, "spins along b": {"Ni": 0.039, "Pt2": 0.008}}}, "structure": {"cell": {"a": 3.876, "c": 7.691}, "sites": [["Ni", "1a", 0, 0, 0], ["Pt", "1c", 0.5, 0.5, 0], ["Pt", "4i", 0, 0.5, 0.2551], ["Sb", "1d", 0.5, 0.5, 0.5]], "relaxed_in": "r²SCAN", "starting_structure": "a calculated one from the Alexandria database"}, "ground_state": {"method": "r²SCAN", "program": "dft", "energy_above_hull_meV_per_atom": 27, "magnetic_order": "antiferromagnetic"}, "notes_on_the_results": {"notes": ["Spin–orbit coupling is added to the collinear state by second variation. In r²SCAN the spin moments within atomic spheres are Ni ±1.25 μB.", "The easiest direction is a. Spins along b cost 0.264 meV per magnetic atom more, and along c, the hardest, 0.515. The barrier between the first two is K = 0.366 MJ/m³, to within about 0.060 from the k-points and how they are summed. The order has less symmetry than the crystal, and this is for the domain whose spins are reversed by the shortest step along b and kept by that along a.", "In meV per magnetic atom, the energy along b less that along a is made of +0.186 from spin–orbit coupling in second variation with smearing, +0.070 from removing the smearing and +0.007 from the dipolar fields between the atoms (without a sample's shape). Half the change in each element's spin–orbit energy is Ni +0.229, Pt −0.008, Sb −0.079. That splits what two elements cause together equally between them, and would add up to the first part if second order were exact.", "Orbital moments are means over a site's atoms, projected on orthogonalised (Löwdin) atomic orbitals, in second variation, and positive where parallel to the atom's spin.", "The dipolar part is summed over the spin density of the run without spin–orbit coupling. It leaves out each atom's field on itself, taking an atom to be all the points that lie nearest to it.", "In its projected form, r²SCAN sees the spin density only along the direction that is being tested, so a tilt of the spins away from that direction has no exchange field.", "The finest k-mesh has 6,750 points. The directions' energies are summed on it by tetrahedra, which have no smearing but converge more slowly with the k-mesh. The density, the spin and orbital moments and the elements' shares have a Gaussian smearing of 0.1 eV. The PAW data and the cutoff, of 627 eV, are the defaults of the DFT code."]}, "run_times": {"this_property": ["r²SCAN single point (14 atoms, 250 k-points, spin-polarised): 82 s on 8 vCPUs (Intel Xeon).", "NumPy and SciPy, dipolar sum over the spin density: 12 s on 8 vCPUs (Intel Xeon).", "r²SCAN single point with force-theorem magnetic anisotropy, continued from the converged state, 2 runs (14 atoms, 250 k-points, spin-polarised): 9.6 min (2,000-point k-mesh for the non-self-consistent bands) and 19 min (6,750-point k-mesh for the non-self-consistent bands) on 8 vCPUs (Intel Xeon).", "Together these used 4.1 vCPU-hours."]}}